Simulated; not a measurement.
{"formula": "LiCa2Rh2", "space_group": "Immm", "property": "plasma frequency and Fermi velocity", "method": {"name": "r²SCAN", "program": "The DFT code and BoltzTraP2 26.3.1", "known_error": "In our tests on 28 metals, its plasma frequencies missed the measured ones by 13% in the median and were mostly too high, most of all in the magnets Fe and FeSn, at 1.7 and 2.6 times the measured."}, "notes": ["BoltzTraP2 interpolated the bands from 861 irreducible k-points. The sums over the Fermi surface are at 300 K, without spin–orbit coupling, averaged over magnetic domains. The plasma frequency is Drude's, unscreened. All electrons are taken to have one mean free path λ, which isn't calculated. Correlations that make electrons heavier are left out.", "These are the figures of the magnetic order that is given, and can change much with that order.", "The remaining notes are on the crystal's structure and ground state.", "r²SCAN can give a metal moments that are too large, or that the real one lacks, and can choose the wrong order."], "caution": "The crystal's structure or ground state is in some doubt; see the notes after the results.", "values": {"plasma_frequency_eV": 3.84, "rms_fermi_velocity_1e5_m_per_s": 5.68, "resistivity_times_mean_free_path_1e-16_ohm_m2": 21.8, "lowest_plasma_frequency_eV": 1.83, "highest_plasma_frequency_eV": 5.88, "resistivity_times_mean_free_path_along_best_axis_1e-16_ohm_m2": 10.4, "resistivity_times_mean_free_path_along_worst_axis_1e-16_ohm_m2": 63.0}, "structure": {"cell": {"a": 4.444, "b": 5.211, "c": 8.87}, "sites": [["Li", "2a", 0, 0, 0], ["Ca", "4j", 0.5, 0, 0.3056], ["Rh", "4h", 0, 0.246, 0.5]], "relaxed_in": "r²SCAN", "starting_structure": "a calculated one from the Alexandria database"}, "ground_state": {"method": "r²SCAN", "program": "dft", "energy_above_hull_meV_per_atom": 0, "magnetic_order": "antiferromagnetic"}, "notes_on_the_results": {"notes": ["The plasma frequency is 5.88 eV along b, 2.51 along c and 1.83 along a, with a root mean square of 3.84. On their own k-mesh, these sums have 0.36 states per eV and atom at the Fermi level.", "The resistivity times λ is 10.4 × 10⁻¹⁶ Ω m² along b, 38.6 along c and 63.0 along a, with a harmonic mean of 21.8.", "The remaining notes are on the crystal's structure and ground state.", "The ground state leaves out spin–orbit coupling, which is strong on Rh, and can change or remove the moments, and with them the order and any gap."]}, "run_times": {"this_property": ["r²SCAN single point with band energies, 6 runs (10 atoms, 480 k-points, spin-polarised): from 12 s (bands at 115 k-points) to 33 s (bands at 431 k-points) on 16 vCPUs, summing to 2.4 min.", "BoltzTraP2, band interpolation and Boltzmann transport, 3 runs (10 atoms, 16 bands): from 9 s (295 irreducible k-points) to 10 s (861 irreducible k-points) on 4 vCPUs (AMD EPYC), summing to 29 s.", "Together these used 41 vCPU-minutes."]}}